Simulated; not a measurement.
{"film": "amorphous SiBCN with 8% H", "guest": "Ca", "charge": "0", "method": "Plane-wave PAW DFT in our DFT code, at Γ, in fixed periodic cells with one added atom of the guest. Many starts were proposed by a learned potential, and r²SCAN found every structure here, with a cutoff of 330 eV, coarse grids and a held total spin. Energies are single points at those structures, with a free spin and the program's search for lower electronic states, in r²SCAN, r²SCAN+rVV10 and PBEsol at 570 eV, and in HSE06 and DD-PBE0 at 510 eV. (The cutoffs are smooth, and the program's warnings quote their upper ends, 10% higher.) Another method may prefer another site, spin or path than r²SCAN's. DD-PBE0 is PBE0 with 1/ε∞ of exact exchange, here 0.27. A full shell with a wide gap was tested for a magnetic state only in r²SCAN. There is no spin–orbit coupling, and no thermal or zero-point term. A cell's highest filled and lowest empty Kohn–Sham levels are given where they lie at the guest, shifted for its images, which can put them outside the gap.", "cells": "The film is modelled by 5 periodic cells, with no surface, which were chosen from 12 for a low energy and a wide gap. Each was built from chosen groups, with no dangling bond, by Wooten, Winer and Weaire's bond switching on our own rough springs, at a chosen 2.3 g/cm³, so its chemistry is assumed, and a deposited film has more defects. The learned potential PET-MAD-S 1.6 then relaxed each, with or without a brief anneal, and kept whichever of 20 or more local disturbances lowered it, and r²SCAN+rVV10 relaxed it to zero stress. This record uses 3 of them. Once relaxed, the first has a threefold Si, a twofold B and two threefold C, and the second a twofold N.", "check_against_measurements": "This film and charge haven't been checked. In the method's main check, which it missed, singly charged ions' barriers in SiO₂ and As₂Se₃ were about a quarter too low. Six looser comparisons were from 56% too low to 31% too high, and four disputed or doubtful measurements were missed by factors of 2 to 9.", "known_errors": "Cells' barriers scatter by a median 21% of their mean. A missed chain leaves a barrier too high, and a missed site too low. Searched twice as hard from another seed, 11 barriers under 2.8 eV moved by a mean of 7% (37% at worst). Higher ones are usually too high: 11 moved by a mean of 12% (39% at worst), mostly downwards. The RPA, at r²SCAN's structures, differed from 113 full shells' barriers by a mean of 4%, and VASP's r²SCAN from 14 barriers by 1%. In cells four times as large, 9 barriers at charge +1 moved by a mean of 1.4%, and 3 other saddles weren't found again. Real films have rarer and deeper traps, and other defects, than a few small cells do.", "film_alone": {"atoms_in_a_cell": {"Si": 28, "B": 24, "N": 54, "C": 8, "H": 10}, "density_g_per_cm3": 2.4, "r²SCAN_permittivity_at_Γ_as_a_median_of_three_cells": {"static": 6.78, "optical": 3.76}, "gap_at_Γ_eV": {"r²SCAN": 2.57, "r²SCAN+rVV10": 2.55, "PBEsol": 2.1, "HSE06": 3.32, "DD-PBE0": 4.23}, "flaws_summed_over_these_cells": {"Si with 3 bonds": 1, "Si with 5 bonds": 1, "B with 2 bonds": 1, "N with 4 bonds": 4, "C with 3 bonds": 2, "N with 2 bonds": 1, "B with 4 bonds": 2}}, "definitions": "A cell's barrier is the highest top on the lowest chain of hops found that takes the guest from its lowest site to a site at least 10 Å away, and counts from the lowest site. The search, in r²SCAN, pulled the guest from the low sites in many directions, ran elastic bands between some of them, converged the saddles that mattered, and relaxed to both sides of each. The other methods were run only at the first site and r²SCAN's one or two highest tops, so they can miss their own highest. It's that atom's own barrier, with no field and no other defect. The charge is the whole cell's, and the barrier has no correction for its images. The film's strain energy is that of its atoms as they stand, with the guest taken away, over the untouched film. Its lasting change compares the last site with the first, each emptied and relaxed. Two of the film's atoms count as bonded up to 0.33 Å over their covalent radii's sum, unless both are Si, Ge, B or P and they share two or more N, O or C neighbours. A bond is listed as broken or made only if their distance also changes by over 0.5 Å, and a metal's contacts with metals, Si or Ge aren't listed.", "this_charge's_mean_energy_over_the_stablest_at_mid-gap_eV": {"r²SCAN": 0.0, "HSE06": 0.0}, "mean_barrier_eV": {"r²SCAN+rVV10": 2.67, "PBEsol": 2.52, "DD-PBE0": 2.71}, "methods_spread_percent_of_r²SCAN's": 7, "methods_agree_on_the_cells'_order": true, "rates": {"about": "log₁₀ of the rate a second of such a move, from each method's mean barrier, with an assumed prefactor of 10¹³ a second, no field, and the film and the charge unchanged. An error of 0.2 eV is 1.5 powers of ten at 400 °C.", "100 °C": {"r²SCAN": -23.2, "r²SCAN+rVV10": -23.1, "PBEsol": -21.0, "HSE06": -23.2, "DD-PBE0": -23.6, "r²SCAN's_slowest_and_fastest_cells": [-32.5, -17.8]}, "400 °C": {"r²SCAN": -7.1, "r²SCAN+rVV10": -7.0, "PBEsol": -5.9, "HSE06": -7.1, "DD-PBE0": -7.3, "r²SCAN's_slowest_and_fastest_cells": [-12.2, -4.1]}}, "by_cell": {"cell 1": {"search": "9 paths that a learned potential proposed, 368 pulls (32 of them drawing together atoms of the film that had lost a bond) and 13 bands met 124 sites and 48 converged saddles, in 17,133 force calls, of which the last 4,054 gained little or nothing.", "barrier_eV": {"r²SCAN": 2.28, "r²SCAN+rVV10": 2.24, "PBEsol": 2.05, "HSE06": 2.23, "DD-PBE0": 2.28}, "r²SCAN": {"lowest_site": {"film's_bonds_changed": {"broken": {"Si–C": 1, "Si–N": 2, "B–C": 1, "N–H": 1}, "made": {"Si–C": 2, "Si–N": 2, "B–N": 2, "B–H": 1}}, "neighbours_Å": "N 2.37, N 2.40, N 2.41, N 2.42, N 2.52, B 2.54", "guest's_Bader_charge_e": 1.56, "cell's_moment_μB": 0, "film's_strain_energy_eV": 3.52, "atoms_within_3.6_Å_of_the_guest_xyz": "N 0.75 -1.98 1.07; N 0.53 0.76 -2.22; N -0.07 2.31 0.67; N 1.96 0.45 1.35; N -1.74 1.20 -1.38; B -0.85 0.46 -2.35; Si 2.20 -1.21 1.10; N 2.84 -0.95 -0.50; Si -1.46 2.64 -0.41; B 1.60 1.31 2.39; H -2.72 0.93 -1.37; B 2.32 -1.48 -1.65; N -1.45 -0.73 -3.00; N 1.31 -2.37 -2.13; H 0.23 -1.94 2.93"}, "highest_top": {"distance_from_the_lowest_site_Å": 5.6, "film's_bonds_changed_since_then": {"made": {"B–N": 2}}, "neighbours_Å": "N 2.36, C 2.44, N 2.99", "guest's_Bader_charge_e": 1.61, "cell's_moment_μB": 0, "film's_strain_energy_eV": 3.7, "atoms_within_3.6_Å_of_the_guest_xyz": "N 2.05 0.79 -0.86; C 1.70 0.28 1.74; B 2.49 0.79 0.57; H -2.43 1.19 0.72; N 0.86 -2.57 1.25; Si 1.32 -1.40 2.47; N -2.19 2.09 1.11; H -0.02 -3.02 1.49; N 0.25 2.33 -2.42; Si 1.83 2.40 -1.69; N -3.32 -0.10 -1.38"}, "hops": [{"top_eV": 2.08, "neighbours_at_the_top_Å": "N 2.35, H 2.36, N 2.55, N 2.56, N 2.60, Si 2.78, N 2.79", "next_site_eV": 1.62, "neighbours_there_Å": "N 2.45, N 2.46, N 2.48, N 2.75, N 2.75", "guest_moves_Å": 4.1, "film's_largest_move_Å": 1.9, "lesser_sites_passed": 2}, {"top_eV": 2.17, "neighbours_at_the_top_Å": "N 2.33, N 2.40, N 2.41, H 2.62", "next_site_eV": 0.79, "neighbours_there_Å": "N 2.29, N 2.52, N 2.55, N 2.65, N 3.03", "guest_moves_Å": 5.3, "film's_largest_move_Å": 1.8, "lesser_sites_passed": 2}, {"top_eV": 1.47, "neighbours_at_the_top_Å": "N 2.31, N 2.48, B 2.62", "next_site_eV": 1.17, "neighbours_there_Å": "N 2.44, N 2.44, B 2.51, N 2.57, N 2.81, N 2.94", "guest_moves_Å": 2.5, "film's_largest_move_Å": 0.3}, {"top_eV": 2.28, "neighbours_at_the_top_Å": "N 2.36, C 2.44, N 2.99", "next_site_eV": 1.89, "neighbours_there_Å": "N 2.44, N 2.49, N 2.56, N 2.73, C 2.76", "guest_moves_Å": 4.4, "film's_largest_move_Å": 0.7, "lesser_sites_passed": 1}, {"top_eV": 2.17, "neighbours_at_the_top_Å": "N 2.35, N 2.52, C 2.66, N 2.95", "next_site_eV": 1.25, "neighbours_there_Å": "N 2.46, N 2.67, N 2.74, N 2.76, N 2.83", "guest_moves_Å": 2.6, "film's_largest_move_Å": 0.7}, {"top_eV": 1.9, "neighbours_at_the_top_Å": "N 2.42, B 2.70, C 2.74", "next_site_eV": 1.5, "neighbours_there_Å": "N 2.53, N 2.55, N 2.56, N 2.66, B 2.79, C 2.87", "guest_moves_Å": 3.0, "film's_largest_move_Å": 1.1}], "film's_bonds_changed_at_the_end": {"made": {"B–N": 1}}, "lasting_change_in_the_film_eV": -0.01}}, "cell 2": {"search": "143 pulls and 8 bands met 39 sites and 10 converged saddles, in 5,888 force calls, of which the last 3,752 gained little or nothing.", "barrier_eV": {"r²SCAN": 2.4, "r²SCAN+rVV10": 2.4, "PBEsol": 2.27, "HSE06": 2.44, "DD-PBE0": 2.45}, "r²SCAN": {"lowest_site": {"film's_bonds_changed": {"broken": {"Si–N": 1, "B–C": 1, "B–N": 2, "N–H": 1}, "made": {"Si–N": 1, "B–N": 3, "B–H": 1}}, "neighbours_Å": "H 2.16, N 2.31, N 2.34, N 2.52, N 2.56, N 3.05", "guest's_Bader_charge_e": 1.57, "cell's_moment_μB": 0, "film's_strain_energy_eV": 0.87}, "highest_top": {"distance_from_the_lowest_site_Å": 2.5, "film's_bonds_changed_since_then": "none", "neighbours_Å": "N 2.27, B 2.31, N 2.38, H 2.41, N 2.47, N 2.50, B 2.65, N 2.81", "guest's_Bader_charge_e": 1.52, "cell's_moment_μB": 0, "film's_strain_energy_eV": 2.05, "atoms_within_3.6_Å_of_the_guest_xyz": "N -0.90 -0.72 -1.96; B 2.14 0.53 -0.71; N 2.02 1.09 0.66; H 1.50 1.01 -1.60; N -2.12 -1.12 0.61; N -0.55 -0.64 2.36; Si -2.33 -0.55 -1.07; B -1.08 0.72 2.31; B 1.19 1.91 1.60; B -1.34 -1.73 1.73; N -2.39 1.16 -0.92; N -0.10 1.75 2.22; N 2.71 -0.73 -0.90; N -0.13 2.74 -1.82; N 1.64 -2.11 2.08; B -3.05 -0.26 1.48; N -2.54 0.92 2.12; H -3.07 1.60 -0.31; N -0.99 3.38 0.33; Si -1.77 2.25 -2.13"}, "hops": [{"top_eV": 2.4, "neighbours_at_the_top_Å": "N 2.27, B 2.31, N 2.38, H 2.41, N 2.47, N 2.50, B 2.65, N 2.81", "next_site_eV": 0.57, "neighbours_there_Å": "N 2.38, H 2.40, N 2.42, N 2.48, N 2.53, N 2.77, N 2.98", "guest_moves_Å": 3.3, "film's_largest_move_Å": 1.1, "lesser_sites_passed": 2}, {"top_eV": 0.84, "neighbours_at_the_top_Å": "N 2.39, N 2.51, N 2.58, N 2.65, B 2.71, N 2.75, N 2.81", "next_site_eV": 0.54, "neighbours_there_Å": "N 2.45, N 2.48, N 2.60, N 2.64, N 2.72, N 2.79", "guest_moves_Å": 1.1, "film's_largest_move_Å": 0.7}, {"top_eV": 2.2, "neighbours_at_the_top_Å": "H 2.30, N 2.44, N 2.47, N 2.67, N 2.75", "next_site_eV": 1.18, "neighbours_there_Å": "N 2.42, N 2.46, N 2.77, N 2.94, N 3.03", "guest_moves_Å": 2.8, "film's_largest_move_Å": 2.0, "lesser_sites_passed": 1}, {"top_eV": 2.0, "next_site_eV": 1.35, "guest_moves_Å": 4.6, "film's_largest_move_Å": 1.4}], "film's_bonds_changed_at_the_end": "none", "lasting_change_in_the_film_eV": -0.01}}, "cell 3": {"search": "13 paths that a learned potential proposed, 596 pulls (108 of them drawing together atoms of the film that had lost a bond) and 20 bands met 183 sites and 73 converged saddles, in 26,164 force calls, of which the last 7,162 gained little or nothing. It had gone on from a lower site that was found after it first ended.", "barrier_eV": {"r²SCAN+rVV10": 3.36, "PBEsol": 3.24, "HSE06": 3.38, "DD-PBE0": 3.41}, "r²SCAN": {"lowest_site": {"film's_bonds_changed": {"broken": {"B–N": 1, "N–H": 1}, "made": {"B–H": 1}}, "neighbours_Å": "H 2.34, N 2.40, N 2.50, N 2.51, N 2.63, N 2.72", "guest's_Bader_charge_e": 1.61, "cell's_moment_μB": 0, "film's_strain_energy_eV": 4.2, "atoms_within_3.6_Å_of_the_guest_xyz": "H 0.83 -1.94 -1.01; N 1.52 1.82 0.39; N -2.26 -0.44 -0.99; N -1.37 0.65 2.00; N -1.12 -2.38 0.07; H -1.03 -0.18 2.48; N 2.60 -0.74 0.30; B -1.79 -1.77 -1.08; B 0.35 -2.83 -0.30; B -2.71 0.31 1.46; Si 2.98 1.07 0.11; B 2.28 -1.79 1.36; C 1.25 -2.98 1.14"}, "highest_top": {"distance_from_the_lowest_site_Å": 6.2, "film's_bonds_changed_since_then": {"broken": {"B–H": 1, "N–H": 1}, "made": {"B–N": 2, "B–H": 1, "N–H": 1}}, "neighbours_Å": "N 2.35, N 2.40, N 3.04", "guest's_Bader_charge_e": 1.64, "cell's_moment_μB": 0, "film's_strain_energy_eV": 4.46}, "hops": [{"top_eV": 2.01, "neighbours_at_the_top_Å": "N 2.35, H 2.35, N 2.48, N 2.53, N 2.70, N 2.73", "next_site_eV": 1.73, "neighbours_there_Å": "N 2.33, N 2.48, N 2.49, H 2.54, N 2.67, N 2.73", "guest_moves_Å": 0.2, "film's_largest_move_Å": 3.1, "lesser_sites_passed": 1}, {"top_eV": 2.43, "neighbours_at_the_top_Å": "N 2.34, N 2.41, N 2.44, H 2.46, N 2.73", "next_site_eV": 1.76, "neighbours_there_Å": "N 2.34, N 2.41, N 2.44, H 2.44, H 2.51, N 2.71", "guest_moves_Å": 0.2, "film's_largest_move_Å": 2.4}, {"top_eV": 3.35, "neighbours_at_the_top_Å": "H 2.06, H 2.35, N 2.63, N 2.63, B 2.69", "next_site_eV": 2.11, "neighbours_there_Å": "H 2.08, H 2.17, N 2.38, N 2.47, N 2.50", "guest_moves_Å": 3.8, "film's_largest_move_Å": 0.7, "lesser_sites_passed": 1}, {"top_eV": 3.15, "neighbours_at_the_top_Å": "H 2.08, H 2.17, N 2.36, N 2.47, N 2.50", "next_site_eV": 1.14, "neighbours_there_Å": "H 2.08, H 2.16, N 2.37, N 2.45, N 2.51", "guest_moves_Å": 0.0, "film's_largest_move_Å": 2.2}, {"neighbours_at_the_top_Å": "N 2.35, N 2.40, N 3.04", "next_site_eV": 1.58, "neighbours_there_Å": "N 2.33, H 2.35, N 2.35, N 2.53, B 2.62, C 2.66, N 2.82, N 2.85", "guest_moves_Å": 7.8, "film's_largest_move_Å": 2.0, "lesser_sites_passed": 3}], "film's_bonds_changed_at_the_end": {"broken": {"B–H": 1, "N–H": 1}, "made": {"Si–N": 1, "B–N": 1, "B–H": 1, "N–H": 1}}, "lasting_change_in_the_film_eV": -0.36}}}, "doubts": ["Some of these results are doubtful; see the notes after them."], "notes_on_the_results": {"doubts": ["At the lowest site in cell 1, the guest binds to or undoes a flaw of the cell's own (C with 3 bonds, Si with 3 bonds), which may hold some of the charge, and may be rarer in a real film.", "At the lowest site in cell 2, the guest binds to or undoes a flaw of the cell's own (N with 2 bonds), which may hold some of the charge, and may be rarer in a real film.", "At the lowest site in cell 3, the guest binds to or undoes a flaw of the cell's own (B with 4 bonds), which may hold some of the charge, and may be rarer in a real film."]}, "run_times": ["further relaxations at one charge, in r²SCAN at the searches' cutoff, in our DFT code, 3 runs (125 atoms): 569 to 3,266 s each on 8 vCPUs (AMD EPYC, AMD EPYC 9755, Intel Xeon).", "a stretch of the search for hops, in r²SCAN at the searches' cutoff, in our DFT code, 7 runs (125 atoms): 2,130 to 7,649 s each on 16 vCPUs (AMD EPYC, AMD EPYC 9755, AMD EPYC 9R45, Intel Xeon).", "searches for saddles and their ends with a learned potential, and not DFT, 6 runs (125 atoms): 238 to 492 s each on one shared H100.", "saddles from proposed paths, in r²SCAN at the searches' cutoff, in our DFT code, 2 runs (125 atoms): 5,092 to 7,273 s each on 8 vCPUs (AMD EPYC, Intel Xeon).", "bands that could complete a lower chain, in r²SCAN at the searches' cutoff, in our DFT code, 2 runs (125 atoms): 32 to 45 s each on one H100.", "single points in r²SCAN, with the search for lower states, in our DFT code, 13 runs (124 to 125 atoms): 90 to 951 s each on 8 vCPUs (AMD EPYC, AMD EPYC 9755, Intel Xeon).", "single points in r²SCAN, then r²SCAN+rVV10, then PBEsol, with the search for lower states, in our DFT code, 8 runs (125 atoms): 65 to 192 s each on 8 vCPUs (AMD EPYC 9755, Intel Xeon).", "single points in HSE06, then DD-PBE0, with the search for lower states, in our DFT code, 6 runs (125 atoms): 14 to 28 s each on one H100.", "relaxations of the film with the guest taken out, in r²SCAN at the searches' cutoff, in our DFT code, 4 runs (124 atoms): 152 to 549 s each on 4 vCPUs (AMD EPYC 9755, Intel Xeon).", "single points in HSE06, then DD-PBE0, with the search for lower states, in our DFT code, 2 runs (125 atoms): 150 to 194 s each on 16 vCPUs (AMD EPYC, Intel Xeon).", "a stretch of the search for hops, in r²SCAN at the searches' cutoff, in our DFT code, 2 runs (125 atoms): 332 to 1,102 s each on one H100.", "saddles from proposed paths, in r²SCAN at the searches' cutoff, in our DFT code (125 atoms): 199 s on one H100."]}